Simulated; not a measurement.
{"formula": "MnCu5", "space_group": "C2/m", "property": "magnetic moments under pressure", "method": {"name": "r²SCAN, from cells of slightly less and more volume with the shape and atoms relaxed, at 0 K", "program": "dft", "known_error": "In our tests of r²SCAN on three strongly magnetic metals, the net moment's fall with pressure was within 12% of the measured one in two of them, but three times too small in YFe₂, and in 29 crystals whose d ln m/d ln V was 1 or more, another meta-GGA found no magnetic order in half, and typically differed by a factor of two in the rest."}, "notes": ["The remaining notes are on the crystal's structure and ground state.", "r²SCAN can give a metal moments that are too large, or that the real one lacks, and can choose the wrong order."], "values": {"log_moment_slope_with_log_volume": 0.37, "hydrostatic_bulk_modulus_GPa": 144}, "structure": {"cell": {"a": 4.462, "b": 7.7, "c": 4.451, "beta": 109.97}, "sites": [["Mn", "2a", 0, 0, 0], ["Cu", "2d", 0, 0.5, 0.5], ["Cu", "4g", 0, 0.3337, 0], ["Cu", "4h", 0, 0.1706, 0.5]], "relaxed_in": "r²SCAN", "starting_structure": "a calculated one from the Alexandria database"}, "ground_state": {"method": "r²SCAN", "program": "dft", "energy_above_hull_meV_per_atom": 26, "magnetic_order": "ferromagnetic"}, "notes_on_the_results": {"notes": ["With 2% less and more volume (steps of 0.02 in ln V), and the shape and atoms relaxed, in the same magnetic order, the pressure changes by +3.02 and −2.74 GPa, which is a bulk modulus of 144 GPa. Each 1% of volume changes a by 0.34%, b by 0.34% and c by 0.32%, and the angles too.", "The integral of the spin density's size, which is 0.78 μB per atom, changes by −0.76% when squeezed and by +0.72% when stretched, so d ln m/d ln V is 0.37. The net moment changes by −0.036 and +0.034 μB per formula unit."]}, "run_times": {"this_property": ["r²SCAN relaxation in a fixed cell, 4 runs (6 atoms, 11×11×11 k-mesh, spin-polarised): from 55 s (1 step) to 3.0 min (3 steps) on 4 vCPUs, summing to 8.1 min.", "r²SCAN relaxation in a fixed cell, 3 runs (6 atoms, 11×11×11 k-mesh, spin-polarised): from 30 s (2 steps) to 36 s (3 steps) on 16 vCPUs (AMD EPYC), summing to 96 s.", "Together these used 58 vCPU-minutes."]}}